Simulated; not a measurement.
{"material": "amorphous Si₀.₆Zn₀.₄O₁.₆ on GaN", "family": "amorphous insulators on GaN and silicon carbide", "design": {"channel": "GaN", "host": "Si", "guest": "Zn", "share": 0.4, "nitrogen": 0}, "what": "one periodic stack of amorphous Si₀.₆Zn₀.₄O₁.₆ and GaN(0001), with two interfaces", "formula": "Ga120Zn20H18N120O89Si30", "method": "Quenched from the melt with the learned potential PET-MAD, and partly relaxed in r²SCAN with the channel's inner planes held. The barriers use this stack's line-up, HSE06 edges for the channel, and dielectric-dependent PBE0 edges for the vibrating glass. The channel is two mirrored halves, whose backs are capped with hydrogen and face each other across a gap.", "check_against_measurements": {"summary": "Barriers for holes were compared with 18 photoemission values from three groups, mostly of simple oxides on GaN. A change of insulator within one group's values was 0.63 eV off, against 1.03 eV for predicting no change, but among the metal oxides alone it was hardly better than predicting no change. Barriers for electrons failed the same check (1.6 eV off, no better than no change), and oxynitrides, the interface's own dipole and the other properties are unchecked.", "properties": {"barrier for holes": {"bar": "missed, with an error in a change of 0.63 eV, where 0.5 was allowed and predicting no change gives 1.03", "least_change_taken_as_resolved": "0.65 eV"}}, "failed": {"barrier for electrons": "an error in a change of 1.63 eV, against a bar of 0.50 and 1.60 for predicting no change"}}, "known_limit": "Against 12 measured cases on GaN and SiC, ten of this method's conduction edges were within about 0.8 eV, as often high as low. MgO's was about 3 eV too low, and that of an oxide of Al and Ti 1.5 eV too high. So a change in the barrier for electrons between insulators was no better than predicting none.", "caveats": ["By our own rule, a cell is partly crystallised if its cations' strongest Bragg peak is over half a perfect crystal's. Glassy ones have 0.15 to 0.4 of it, and some lie between.", "The hybrid's gaps of these glasses can miss those of real films by about 2 eV either way. Silica's is 9.9 eV against a measured 8.9 (Afanas'ev and Stesmans, 2000), and MgO's barriers on GaN are 2.3 eV for holes and 0.1 for electrons, against a measured 1.2 and 2.8 (Supardan and colleagues, 2019)."], "against_photoemission": "This very pair wasn't compared. In the check's SiO₂ on GaN, the barrier for holes is within 0.1 eV of the median of 2 series of measurements (whose values span 1.2 eV). This design may miss by another amount.", "quench_ps": 13.8, "partly_crystallised": false, "strongest_bragg_peak_of_the_cations": 0.144, "barriers_ev": {"electrons": 3.087, "holes": 0.779}, "r2scan_gap_at_one_k_point_ev": 1.063, "largest_force_left_ev_angstrom": 0.083, "structure_from_learned_potential": {"lattice_angstrom": [[9.567, 5.524, 0.0], [-9.567, 5.524, 0.0], [0.0, 0.0, 49.125]], "sites_fractional": [["Ga", 0.0008, 0.5, 0.5714], ["Ga", 0.1737, 0.8323, 0.572], ["Ga", 0.0143, 0.0124, 0.5759], ["Ga", 0.1768, 0.3343, 0.5717], ["Ga", 0.335, 0.6684, 0.5644], ["Ga", 0.3421, 0.1692, 0.5697], ["Ga", 0.5058, 0.4985, 0.5699], ["Ga", 0.6708, 0.831, 0.5689], ["Ga", 0.5002, 0.9943, 0.574], ["Ga", 0.674, 0.3376, 0.5697], ["Ga", 0.8383, 0.6674, 0.5713], ["Ga", 0.8375, 0.1671, 0.5665], ["N", 0.1665, 0.6632, 0.5568], ["N", 0.3405, 0.0001, 0.5584], ["N", 0.1744, 0.1681, 0.5577], ["N", 0.3397, 0.503, 0.5578], ["N", 0.5038, 0.8338, 0.5571], ["N", 0.5069, 0.335, 0.5562], ["N", 0.6704, 0.6662, 0.5571], ["N", 0.8417, 0.0016, 0.5593], ["N", 0.6683, 0.1644, 0.5592], ["N", 0.8381, 0.5013, 0.5568], ["N", 0.0078, 0.8411, 0.5606], ["N", 0.0064, 0.3332, 0.5589], ["Ga", 0.165, 0.6665, 0.5173], ["Ga", 0.3343, 0.9998, 0.5187], ["Ga", 0.167, 0.1658, 0.5185], ["Ga", 0.3342, 0.4989, 0.5175], ["Ga", 0.5014, 0.8351, 0.5174], ["Ga", 0.5005, 0.3332, 0.5174], ["Ga", 0.6673, 0.6658, 0.5179], ["Ga", 0.8359, 0.9996, 0.5183], ["Ga", 0.6652, 0.166, 0.5183], ["Ga", 0.8337, 0.5005, 0.5179], ["Ga", 0.0014, 0.8353, 0.5197], ["Ga", 0.0022, 0.3349, 0.5182], ["N", 0.0, 0.5, 0.5052], ["N", 0.1667, 0.8333, 0.5052], ["N", 0.0, 0.0, 0.5052], ["N", 0.1667, 0.3333, 0.5052], ["N", 0.3333, 0.6667, 0.5052], ["N", 0.3333, 0.1667, 0.5052], ["N", 0.5, 0.5, 0.5052], ["N", 0.6667, 0.8333, 0.5052], ["N", 0.5, 0.0, 0.5052], ["N", 0.6667, 0.3333, 0.5052], ["N", 0.8333, 0.6667, 0.5052], ["N", 0.8333, 0.1667, 0.5052], ["Ga", 0.0, 0.5, 0.4654], ["Ga", 0.1667, 0.8333, 0.4654], ["Ga", 0.0, 0.0, 0.4654], ["Ga", 0.1667, 0.3333, 0.4654], ["Ga", 0.3333, 0.6667, 0.4654], ["Ga", 0.3333, 0.1667, 0.4654], ["Ga", 0.5, 0.5, 0.4654], ["Ga", 0.6667, 0.8333, 0.4654], ["Ga", 0.5, 0.0, 0.4654], ["Ga", 0.6667, 0.3333, 0.4654], ["Ga", 0.8333, 0.6667, 0.4654], ["Ga", 0.8333, 0.1667, 0.4654], ["N", 0.1667, 0.6667, 0.4524], ["N", 0.3333, 1.0, 0.4524], ["N", 0.1667, 0.1667, 0.4524], ["N", 0.3333, 0.5, 0.4524], ["N", 0.5, 0.8333, 0.4524], ["N", 0.5, 0.3333, 0.4524], ["N", 0.6667, 0.6667, 0.4524], ["N", 0.8333, 1.0, 0.4524], ["N", 0.6667, 0.1667, 0.4524], ["N", 0.8333, 0.5, 0.4524], ["N", 0.0, 0.8333, 0.4524], ["N", 1.0, 0.3333, 0.4524], ["Ga", 0.1667, 0.6667, 0.4125], ["Ga", 0.3333, 1.0, 0.4125], ["Ga", 0.1667, 0.1667, 0.4125], ["Ga", 0.3333, 0.5, 0.4125], ["Ga", 0.5, 0.8333, 0.4125], ["Ga", 0.5, 0.3333, 0.4125], ["Ga", 0.6667, 0.6667, 0.4125], ["Ga", 0.8333, 1.0, 0.4125], ["Ga", 0.6667, 0.1667, 0.4125], ["Ga", 0.8333, 0.5, 0.4125], ["Ga", 0.0, 0.8333, 0.4125], ["Ga", 1.0, 0.3333, 0.4125], ["N", 0.0, 0.5, 0.3995], ["N", 0.1667, 0.8333, 0.3995], ["N", 0.0, 0.0, 0.3995], ["N", 0.1667, 0.3333, 0.3995], ["N", 0.3333, 0.6667, 0.3995], ["N", 0.3333, 0.1667, 0.3995], ["N", 0.5, 0.5, 0.3995], ["N", 0.6667, 0.8333, 0.3995], ["N", 0.5, 0.0, 0.3995], ["N", 0.6667, 0.3333, 0.3995], ["N", 0.8333, 0.6667, 0.3995], ["N", 0.8333, 0.1667, 0.3995], ["Ga", 0.0, 0.5, 0.3597], ["Ga", 0.1667, 0.8333, 0.3597], ["Ga", 0.0, 0.0, 0.3597], ["Ga", 0.1667, 0.3333, 0.3597], ["Ga", 0.3333, 0.6667, 0.3597], ["Ga", 0.3333, 0.1667, 0.3597], ["Ga", 0.5, 0.5, 0.3597], ["Ga", 0.6667, 0.8333, 0.3597], ["Ga", 0.5, 0.0, 0.3597], ["Ga", 0.6667, 0.3333, 0.3597], ["Ga", 0.8333, 0.6667, 0.3597], ["Ga", 0.8333, 0.1667, 0.3597], ["N", 0.1667, 0.6667, 0.3466], ["N", 0.3333, 1.0, 0.3466], ["N", 0.1667, 0.1667, 0.3466], ["N", 0.3333, 0.5, 0.3466], ["N", 0.5, 0.8333, 0.3466], ["N", 0.5, 0.3333, 0.3466], ["N", 0.6667, 0.6667, 0.3466], ["N", 0.8333, 1.0, 0.3466], ["N", 0.6667, 0.1667, 0.3466], ["N", 0.8333, 0.5, 0.3466], ["N", 0.0, 0.8333, 0.3466], ["N", 1.0, 0.3333, 0.3466], ["H", 0.3333, 1.0, 0.3259], ["H", 0.1667, 0.1667, 0.3259], ["H", 0.3333, 0.5, 0.3259], ["H", 0.5, 0.8333, 0.3259], ["H", 0.6667, 0.6667, 0.3259], ["H", 0.6667, 0.1667, 0.3259], ["H", 0.8333, 0.5, 0.3259], ["H", 0.0, 0.8333, 0.3259], ["H", 1.0, 0.3333, 0.3259], ["Ga", 0.9995, 0.4972, 0.9986], ["Ga", 0.1652, 0.8356, 0.0032], ["Ga", 0.0008, 0.9986, 0.003], ["Ga", 0.1625, 0.3312, 0.9991], ["Ga", 0.3305, 0.6677, 0.0002], ["Ga", 0.3332, 0.1684, 0.0015], ["Ga", 0.4977, 0.4994, 0.9986], ["Ga", 0.6632, 0.829, 1.0], ["Ga", 0.4988, 0.9973, 0.0027], ["Ga", 0.664, 0.3292, 0.0001], ["Ga", 0.8337, 0.6636, 0.9986], ["Ga", 0.8275, 0.1646, 0.0016], ["N", 0.1648, 0.6673, 0.0132], ["N", 0.335, 0.0017, 0.0139], ["N", 0.1668, 0.1679, 0.0144], ["N", 0.3294, 0.5001, 0.012], ["N", 0.4982, 0.8309, 0.0141], ["N", 0.5, 0.3339, 0.0129], ["N", 0.6667, 0.6642, 0.0121], ["N", 0.8306, 0.9974, 0.0125], ["N", 0.6632, 0.1634, 0.0146], ["N", 0.832, 0.496, 0.0121], ["N", 0.9958, 0.8293, 0.0143], ["N", 0.996, 0.3298, 0.0129], ["Ga", 0.1664, 0.666, 0.0529], ["Ga", 0.3339, 0.0007, 0.0537], ["Ga", 0.1671, 0.1677, 0.0535], ["Ga", 0.3329, 0.4998, 0.0522], ["Ga", 0.4997, 0.8325, 0.0534], ["Ga", 0.5005, 0.334, 0.0527], ["Ga", 0.6669, 0.6659, 0.0522], ["Ga", 0.8325, 0.9995, 0.0529], ["Ga", 0.6666, 0.1669, 0.0537], ["Ga", 0.8337, 0.4997, 0.0522], ["Ga", 0.9985, 0.8319, 0.0536], ["Ga", 0.0002, 0.3335, 0.0526], ["N", 0.0, 0.5, 0.0659], ["N", 0.1667, 0.8333, 0.0659], ["N", 0.0, 0.0, 0.0659], ["N", 0.1667, 0.3333, 0.0659], ["N", 0.3333, 0.6667, 0.0659], ["N", 0.3333, 0.1667, 0.0659], ["N", 0.5, 0.5, 0.0659], ["N", 0.6667, 0.8333, 0.0659], ["N", 0.5, 0.0, 0.0659], ["N", 0.6667, 0.3333, 0.0659], ["N", 0.8333, 0.6667, 0.0659], ["N", 0.8333, 0.1667, 0.0659], ["Ga", 0.0, 0.5, 0.1057], ["Ga", 0.1667, 0.8333, 0.1057], ["Ga", 0.0, 0.0, 0.1057], ["Ga", 0.1667, 0.3333, 0.1057], ["Ga", 0.3333, 0.6667, 0.1057], ["Ga", 0.3333, 0.1667, 0.1057], ["Ga", 0.5, 0.5, 0.1057], ["Ga", 0.6667, 0.8333, 0.1057], ["Ga", 0.5, 0.0, 0.1057], ["Ga", 0.6667, 0.3333, 0.1057], ["Ga", 0.8333, 0.6667, 0.1057], ["Ga", 0.8333, 0.1667, 0.1057], ["N", 0.1667, 0.6667, 0.1188], ["N", 0.3333, 1.0, 0.1188], ["N", 0.1667, 0.1667, 0.1188], ["N", 0.3333, 0.5, 0.1188], ["N", 0.5, 0.8333, 0.1188], ["N", 0.5, 0.3333, 0.1188], ["N", 0.6667, 0.6667, 0.1188], ["N", 0.8333, 1.0, 0.1188], ["N", 0.6667, 0.1667, 0.1188], ["N", 0.8333, 0.5, 0.1188], ["N", 0.0, 0.8333, 0.1188], ["N", 1.0, 0.3333, 0.1188], ["Ga", 0.1667, 0.6667, 0.1586], ["Ga", 0.3333, 1.0, 0.1586], ["Ga", 0.1667, 0.1667, 0.1586], ["Ga", 0.3333, 0.5, 0.1586], ["Ga", 0.5, 0.8333, 0.1586], ["Ga", 0.5, 0.3333, 0.1586], ["Ga", 0.6667, 0.6667, 0.1586], ["Ga", 0.8333, 1.0, 0.1586], ["Ga", 0.6667, 0.1667, 0.1586], ["Ga", 0.8333, 0.5, 0.1586], ["Ga", 0.0, 0.8333, 0.1586], ["Ga", 1.0, 0.3333, 0.1586], ["N", 0.0, 0.5, 0.1716], ["N", 0.1667, 0.8333, 0.1716], ["N", 0.0, 0.0, 0.1716], ["N", 0.1667, 0.3333, 0.1716], ["N", 0.3333, 0.6667, 0.1716], ["N", 0.3333, 0.1667, 0.1716], ["N", 0.5, 0.5, 0.1716], ["N", 0.6667, 0.8333, 0.1716], ["N", 0.5, 0.0, 0.1716], ["N", 0.6667, 0.3333, 0.1716], ["N", 0.8333, 0.6667, 0.1716], ["N", 0.8333, 0.1667, 0.1716], ["Ga", 0.0, 0.5, 0.2115], ["Ga", 0.1667, 0.8333, 0.2115], ["Ga", 0.0, 0.0, 0.2115], ["Ga", 0.1667, 0.3333, 0.2115], ["Ga", 0.3333, 0.6667, 0.2115], ["Ga", 0.3333, 0.1667, 0.2115], ["Ga", 0.5, 0.5, 0.2115], ["Ga", 0.6667, 0.8333, 0.2115], ["Ga", 0.5, 0.0, 0.2115], ["Ga", 0.6667, 0.3333, 0.2115], ["Ga", 0.8333, 0.6667, 0.2115], ["Ga", 0.8333, 0.1667, 0.2115], ["N", 0.1667, 0.6667, 0.2245], ["N", 0.3333, 1.0, 0.2245], ["N", 0.1667, 0.1667, 0.2245], ["N", 0.3333, 0.5, 0.2245], ["N", 0.5, 0.8333, 0.2245], ["N", 0.5, 0.3333, 0.2245], ["N", 0.6667, 0.6667, 0.2245], ["N", 0.8333, 1.0, 0.2245], ["N", 0.6667, 0.1667, 0.2245], ["N", 0.8333, 0.5, 0.2245], ["N", 0.0, 0.8333, 0.2245], ["N", 1.0, 0.3333, 0.2245], ["H", 0.3333, 1.0, 0.2453], ["H", 0.1667, 0.1667, 0.2453], ["H", 0.3333, 0.5, 0.2453], ["H", 0.5, 0.8333, 0.2453], ["H", 0.6667, 0.6667, 0.2453], ["H", 0.6667, 0.1667, 0.2453], ["H", 0.8333, 0.5, 0.2453], ["H", 0.0, 0.8333, 0.2453], ["H", 1.0, 0.3333, 0.2453], ["Zn", 0.9672, 0.1493, 0.9506], ["Si", 0.0535, 0.3967, 0.6664], ["O", 0.8678, 0.1247, 0.7807], ["Zn", 0.6545, 0.4949, 0.6821], ["O", 0.0639, 0.795, 0.6453], ["O", 0.7001, 0.8249, 0.7009], ["Si", 0.7732, 0.4117, 0.7289], ["Si", 0.3689, 0.1131, 0.7198], ["O", 0.8868, 0.3041, 0.8257], ["O", 0.7381, 0.5415, 0.9142], ["O", 0.8791, 0.2863, 0.9108], ["O", 0.4181, 0.1835, 0.75], ["O", 0.9382, 0.4645, 0.7313], ["Zn", 0.1389, 0.7722, 0.8215], ["Si", 0.1636, 0.0021, 0.9535], ["O", 0.8472, 0.6564, 0.962], ["Si", 0.5198, 0.3314, 0.6178], ["Zn", 0.7395, 0.1585, 0.7996], ["O", 0.72, 0.3234, 0.8743], ["O", 0.1343, 0.4737, 0.8484], ["O", 0.2027, 0.0156, 0.7178], ["Si", 0.387, 0.3276, 0.8794], ["Si", 0.3752, 0.1978, 0.6652], ["O", 0.8665, 0.0802, 0.6799], ["O", 0.0226, 0.9992, 0.9654], ["O", 0.1133, 0.1331, 0.7731], ["O", 0.3623, 0.2153, 0.8199], ["O", 0.5318, 0.4137, 0.8628], ["O", 0.6457, 0.278, 0.9641], ["O", 0.712, 0.0425, 0.7227], ["O", 0.1429, 0.5539, 0.6574], ["O", 0.6238, 0.1404, 0.9183], ["O", 0.5204, 0.4734, 0.6071], ["O", 0.8205, 0.65, 0.6074], ["Si", 0.2329, 0.4991, 0.8753], ["O", 0.7504, 0.5022, 0.8198], ["Si", 0.7973, 0.1503, 0.6607], ["O", 0.7227, 0.5121, 0.717], ["O", 0.0143, 0.8331, 0.7502], ["O", 0.103, 0.0473, 0.8287], ["Si", 0.5538, 0.2716, 0.7711], ["O", 0.5943, 0.8359, 0.8668], ["Si", 0.1452, 0.2215, 0.629], ["O", 0.7746, 0.0845, 0.6297], ["Zn", 0.8402, 0.5012, 0.6269], ["O", 0.7994, 0.1532, 0.9627], ["O", 0.9802, 0.805, 0.6958], ["Zn", 0.5681, 0.5163, 0.9297], ["Si", 0.6251, 0.1051, 0.7062], ["O", 0.347, 0.7276, 0.9628], ["O", 0.8356, 0.5797, 0.6618], ["O", 0.7009, 0.2699, 0.7107], ["O", 0.5262, 0.9586, 0.6091], ["O", 0.173, 0.8682, 0.9651], ["Si", 0.6893, 0.9791, 0.8508], ["O", 0.4067, 0.2379, 0.6974], ["O", 0.2841, 0.9586, 0.8369], ["Si", 0.811, 0.9896, 0.7079], ["Si", 0.5035, 0.7413, 0.8918], ["Si", 0.7355, 0.2165, 0.893], ["O", 0.0128, 0.6511, 0.9216], ["O", 0.9866, 0.6302, 0.8428], ["Si", 0.0009, 0.9615, 0.9073], ["O", 0.1433, 0.2998, 0.9622], ["O", 0.0039, 0.9686, 0.8749], ["Zn", 0.0001, 0.4667, 0.9246], ["Si", 0.0333, 0.9091, 0.7219], ["O", 0.5199, 0.3302, 0.6511], ["Si", 0.6755, 0.7731, 0.6699], ["Si", 0.5031, 0.8364, 0.9505], ["Zn", 0.6697, 0.6533, 0.6249], ["O", 0.4691, 0.4751, 0.9625], ["O", 0.9903, 0.5012, 0.6076], ["O", 0.3031, 0.1433, 0.9638], ["Si", 0.9329, 0.7505, 0.6649], ["O", 0.226, 0.3451, 0.6067], ["Zn", 0.8394, 0.4268, 0.8454], ["O", 0.6671, 0.3425, 0.6079], ["Si", 0.2635, 0.0921, 0.8402], ["Zn", 0.1263, 0.6583, 0.6301], ["Zn", 0.6831, 0.5901, 0.8784], ["Zn", 0.0169, 0.9262, 0.7818], ["Si", 0.0298, 0.2227, 0.7757], ["O", 0.0807, 0.3873, 0.6989], ["O", 0.4048, 0.3389, 0.9121], ["O", 0.0294, 0.2075, 0.8541], ["O", 0.4993, 0.8335, 0.9179], ["Zn", 0.3024, 0.2436, 0.7844], ["O", 0.1525, 0.0009, 0.9208], ["O", 0.6416, 0.0919, 0.6735], ["O", 0.0683, 0.3289, 0.7504], ["O", 0.9618, 0.7809, 0.8076], ["O", 0.3453, 0.6612, 0.8794], ["Zn", 0.236, 0.709, 0.7638], ["O", 0.2466, 0.2027, 0.6507], ["O", 0.069, 0.2792, 0.6488], ["Si", 0.9827, 0.0396, 0.8483], ["O", 0.1411, 0.4407, 0.9028], ["O", 0.112, 0.3209, 0.8034], ["Zn", 0.1607, 0.7006, 0.9492], ["O", 0.2974, 0.4, 0.8693], ["O", 0.7097, 0.3571, 0.7593], ["O", 0.6259, 0.818, 0.9633], ["O", 0.2958, 0.1623, 0.8704], ["O", 0.5866, 0.6076, 0.6636], ["O", 0.3653, 0.0518, 0.6606], ["O", 0.2795, 0.8121, 0.7939], ["O", 0.7935, 0.7133, 0.8517], ["Zn", 0.2495, 0.939, 0.6345], ["O", 0.4618, 0.0362, 0.7151], ["Zn", 0.0117, 0.2445, 0.8934], ["Si", 0.6364, 0.9293, 0.6247], ["O", 0.891, 0.809, 0.9179], ["O", 0.5282, 0.9952, 0.9622], ["Si", 0.8652, 0.6622, 0.8299], ["O", 0.9658, 0.0833, 0.9152], ["O", 0.049, 0.076, 0.6116], ["O", 0.6683, 0.8228, 0.6062], ["O", 0.5599, 0.6405, 0.9012], ["O", 0.5039, 0.3763, 0.7837], ["O", 0.9449, 0.9958, 0.7226], ["Si", 0.0754, 0.4461, 0.729], ["Si", 0.8746, 0.6624, 0.9296], ["Si", 0.658, 0.1539, 0.9503], ["O", 0.5619, 0.1582, 0.7914], ["O", 0.8801, 0.3201, 0.6616], ["O", 0.3913, 0.1882, 0.6058], ["O", 0.234, 0.8177, 0.6054], ["O", 0.2092, 0.5947, 0.7365], ["O", 0.8256, 0.9768, 0.8378], ["Si", 0.0408, 0.3299, 0.8315], ["O", 0.8292, 0.8151, 0.6561], ["O", 0.7449, 0.0975, 0.8747], ["Zn", 0.5512, 0.3941, 0.8238], ["Zn", 0.3072, 0.3155, 0.9455], ["Zn", 0.4337, 0.9789, 0.8109], ["O", 0.6112, 0.0053, 0.8259], ["O", 0.0493, 0.5121, 0.9632], ["O", 0.5986, 0.8447, 0.6533]]}, "structure_after_r2scan": {"lattice_angstrom": [[9.567, 5.524, 0.0], [-9.567, 5.524, 0.0], [0.0, 0.0, 49.125]], "sites_fractional": [["Ga", 0.9986, 0.5001, 0.5719], ["Ga", 0.1718, 0.8328, 0.5722], ["Ga", 0.0116, 0.0129, 0.5758], ["Ga", 0.1752, 0.3345, 0.5719], ["Ga", 0.3339, 0.669, 0.565], ["Ga", 0.3402, 0.1691, 0.5697], ["Ga", 0.5047, 0.4991, 0.57], ["Ga", 0.6691, 0.8311, 0.5691], ["Ga", 0.4995, 0.9952, 0.5735], ["Ga", 0.6722, 0.3379, 0.5703], ["Ga", 0.8368, 0.6672, 0.5718], ["Ga", 0.8366, 0.1676, 0.5676], ["N", 0.1651, 0.6636, 0.557], ["N", 0.339, 0.0001, 0.5583], ["N", 0.1729, 0.1686, 0.5577], ["N", 0.3385, 0.5033, 0.5579], ["N", 0.5027, 0.8339, 0.5569], ["N", 0.5057, 0.3353, 0.5562], ["N", 0.6694, 0.6666, 0.5572], ["N", 0.8397, 0.0019, 0.5592], ["N", 0.668, 0.1655, 0.5593], ["N", 0.8362, 0.5011, 0.5569], ["N", 0.0059, 0.8412, 0.5606], ["N", 0.005, 0.3335, 0.559], ["Ga", 0.1648, 0.6664, 0.5176], ["Ga", 0.3342, 0.9999, 0.5188], ["Ga", 0.167, 0.1659, 0.5186], ["Ga", 0.3341, 0.4992, 0.5178], ["Ga", 0.5012, 0.8348, 0.5175], ["Ga", 0.5006, 0.3333, 0.5176], ["Ga", 0.6673, 0.6659, 0.5181], ["Ga", 0.8356, 0.0, 0.5185], ["Ga", 0.6656, 0.1664, 0.5185], ["Ga", 0.8334, 0.5005, 0.5181], ["Ga", 0.0011, 0.8353, 0.5199], ["Ga", 0.0018, 0.3347, 0.5185], ["N", 0.0, 0.5, 0.5052], ["N", 0.1667, 0.8333, 0.5052], ["N", 0.0, 0.0, 0.5052], ["N", 0.1667, 0.3333, 0.5052], ["N", 0.3333, 0.6667, 0.5052], ["N", 0.3333, 0.1667, 0.5052], ["N", 0.5, 0.5, 0.5052], ["N", 0.6667, 0.8333, 0.5052], ["N", 0.5, 0.0, 0.5052], ["N", 0.6667, 0.3333, 0.5052], ["N", 0.8333, 0.6667, 0.5052], ["N", 0.8333, 0.1667, 0.5052], ["Ga", 0.0, 0.5, 0.4654], ["Ga", 0.1667, 0.8333, 0.4654], ["Ga", 0.0, 0.0, 0.4654], ["Ga", 0.1667, 0.3333, 0.4654], ["Ga", 0.3333, 0.6667, 0.4654], ["Ga", 0.3333, 0.1667, 0.4654], ["Ga", 0.5, 0.5, 0.4654], ["Ga", 0.6667, 0.8333, 0.4654], ["Ga", 0.5, 0.0, 0.4654], ["Ga", 0.6667, 0.3333, 0.4654], ["Ga", 0.8333, 0.6667, 0.4654], ["Ga", 0.8333, 0.1667, 0.4654], ["N", 0.1667, 0.6667, 0.4524], ["N", 0.3333, 1.0, 0.4524], ["N", 0.1667, 0.1667, 0.4524], ["N", 0.3333, 0.5, 0.4524], ["N", 0.5, 0.8333, 0.4524], ["N", 0.5, 0.3333, 0.4524], ["N", 0.6667, 0.6667, 0.4524], ["N", 0.8333, 1.0, 0.4524], ["N", 0.6667, 0.1667, 0.4524], ["N", 0.8333, 0.5, 0.4524], ["N", 0.0, 0.8333, 0.4524], ["N", 1.0, 0.3333, 0.4524], ["Ga", 0.1667, 0.6667, 0.4125], ["Ga", 0.3333, 1.0, 0.4125], ["Ga", 0.1667, 0.1667, 0.4125], ["Ga", 0.3333, 0.5, 0.4125], ["Ga", 0.5, 0.8333, 0.4125], ["Ga", 0.5, 0.3333, 0.4125], ["Ga", 0.6667, 0.6667, 0.4125], ["Ga", 0.8333, 1.0, 0.4125], ["Ga", 0.6667, 0.1667, 0.4125], ["Ga", 0.8333, 0.5, 0.4125], ["Ga", 0.0, 0.8333, 0.4125], ["Ga", 1.0, 0.3333, 0.4125], ["N", 0.0, 0.5, 0.3995], ["N", 0.1667, 0.8333, 0.3995], ["N", 0.0, 0.0, 0.3995], ["N", 0.1667, 0.3333, 0.3995], ["N", 0.3333, 0.6667, 0.3995], ["N", 0.3333, 0.1667, 0.3995], ["N", 0.5, 0.5, 0.3995], ["N", 0.6667, 0.8333, 0.3995], ["N", 0.5, 0.0, 0.3995], ["N", 0.6667, 0.3333, 0.3995], ["N", 0.8333, 0.6667, 0.3995], ["N", 0.8333, 0.1667, 0.3995], ["Ga", 0.0, 0.5, 0.3597], ["Ga", 0.1667, 0.8333, 0.3597], ["Ga", 0.0, 0.0, 0.3597], ["Ga", 0.1667, 0.3333, 0.3597], ["Ga", 0.3333, 0.6667, 0.3597], ["Ga", 0.3333, 0.1667, 0.3597], ["Ga", 0.5, 0.5, 0.3597], ["Ga", 0.6667, 0.8333, 0.3597], ["Ga", 0.5, 0.0, 0.3597], ["Ga", 0.6667, 0.3333, 0.3597], ["Ga", 0.8333, 0.6667, 0.3597], ["Ga", 0.8333, 0.1667, 0.3597], ["N", 0.1667, 0.6667, 0.3466], ["N", 0.3333, 1.0, 0.3466], ["N", 0.1667, 0.1667, 0.3466], ["N", 0.3333, 0.5, 0.3466], ["N", 0.5, 0.8333, 0.3466], ["N", 0.5, 0.3333, 0.3466], ["N", 0.6667, 0.6667, 0.3466], ["N", 0.8333, 1.0, 0.3466], ["N", 0.6667, 0.1667, 0.3466], ["N", 0.8333, 0.5, 0.3466], ["N", 0.0, 0.8333, 0.3466], ["N", 1.0, 0.3333, 0.3466], ["H", 0.3333, 1.0, 0.3259], ["H", 0.1667, 0.1667, 0.3259], ["H", 0.3333, 0.5, 0.3259], ["H", 0.5, 0.8333, 0.3259], ["H", 0.6667, 0.6667, 0.3259], ["H", 0.6667, 0.1667, 0.3259], ["H", 0.8333, 0.5, 0.3259], ["H", 0.0, 0.8333, 0.3259], ["H", 1.0, 0.3333, 0.3259], ["Ga", 0.9968, 0.4973, 0.9981], ["Ga", 0.1632, 0.8359, 0.0026], ["Ga", 0.999, 0.9993, 0.0023], ["Ga", 0.1608, 0.3315, 0.9994], ["Ga", 0.3281, 0.6679, 0.0001], ["Ga", 0.331, 0.1682, 0.001], ["Ga", 0.4953, 0.4995, 0.9985], ["Ga", 0.6604, 0.8288, 0.9996], ["Ga", 0.497, 0.9976, 0.0029], ["Ga", 0.6619, 0.3301, 0.0002], ["Ga", 0.8315, 0.6647, 0.9985], ["Ga", 0.8246, 0.1646, 0.0017], ["N", 0.1624, 0.6674, 0.013], ["N", 0.333, 0.0018, 0.0138], ["N", 0.1653, 0.1679, 0.0144], ["N", 0.3276, 0.501, 0.0123], ["N", 0.4961, 0.8312, 0.0141], ["N", 0.4975, 0.3337, 0.0129], ["N", 0.6643, 0.6647, 0.0121], ["N", 0.8286, 0.9974, 0.0123], ["N", 0.6611, 0.1638, 0.0148], ["N", 0.83, 0.4971, 0.0121], ["N", 0.9944, 0.8302, 0.0141], ["N", 0.9937, 0.3303, 0.0129], ["Ga", 0.166, 0.6661, 0.0527], ["Ga", 0.3336, 0.0008, 0.0534], ["Ga", 0.1669, 0.1676, 0.0533], ["Ga", 0.3327, 0.5001, 0.0522], ["Ga", 0.4995, 0.8325, 0.0533], ["Ga", 0.5, 0.3339, 0.0525], ["Ga", 0.6666, 0.666, 0.052], ["Ga", 0.8323, 0.9994, 0.0527], ["Ga", 0.6663, 0.1669, 0.0538], ["Ga", 0.8335, 0.4999, 0.052], ["Ga", 0.9984, 0.8321, 0.0533], ["Ga", 0.9999, 0.3336, 0.0525], ["N", 0.0, 0.5, 0.0659], ["N", 0.1667, 0.8333, 0.0659], ["N", 0.0, 0.0, 0.0659], ["N", 0.1667, 0.3333, 0.0659], ["N", 0.3333, 0.6667, 0.0659], ["N", 0.3333, 0.1667, 0.0659], ["N", 0.5, 0.5, 0.0659], ["N", 0.6667, 0.8333, 0.0659], ["N", 0.5, 0.0, 0.0659], ["N", 0.6667, 0.3333, 0.0659], ["N", 0.8333, 0.6667, 0.0659], ["N", 0.8333, 0.1667, 0.0659], ["Ga", 0.0, 0.5, 0.1057], ["Ga", 0.1667, 0.8333, 0.1057], ["Ga", 0.0, 0.0, 0.1057], ["Ga", 0.1667, 0.3333, 0.1057], ["Ga", 0.3333, 0.6667, 0.1057], ["Ga", 0.3333, 0.1667, 0.1057], ["Ga", 0.5, 0.5, 0.1057], ["Ga", 0.6667, 0.8333, 0.1057], ["Ga", 0.5, 0.0, 0.1057], ["Ga", 0.6667, 0.3333, 0.1057], ["Ga", 0.8333, 0.6667, 0.1057], ["Ga", 0.8333, 0.1667, 0.1057], ["N", 0.1667, 0.6667, 0.1188], ["N", 0.3333, 1.0, 0.1188], ["N", 0.1667, 0.1667, 0.1188], ["N", 0.3333, 0.5, 0.1188], ["N", 0.5, 0.8333, 0.1188], ["N", 0.5, 0.3333, 0.1188], ["N", 0.6667, 0.6667, 0.1188], ["N", 0.8333, 1.0, 0.1188], ["N", 0.6667, 0.1667, 0.1188], ["N", 0.8333, 0.5, 0.1188], ["N", 0.0, 0.8333, 0.1188], ["N", 1.0, 0.3333, 0.1188], ["Ga", 0.1667, 0.6667, 0.1586], ["Ga", 0.3333, 1.0, 0.1586], ["Ga", 0.1667, 0.1667, 0.1586], ["Ga", 0.3333, 0.5, 0.1586], ["Ga", 0.5, 0.8333, 0.1586], ["Ga", 0.5, 0.3333, 0.1586], ["Ga", 0.6667, 0.6667, 0.1586], ["Ga", 0.8333, 1.0, 0.1586], ["Ga", 0.6667, 0.1667, 0.1586], ["Ga", 0.8333, 0.5, 0.1586], ["Ga", 0.0, 0.8333, 0.1586], ["Ga", 1.0, 0.3333, 0.1586], ["N", 0.0, 0.5, 0.1716], ["N", 0.1667, 0.8333, 0.1716], ["N", 0.0, 0.0, 0.1716], ["N", 0.1667, 0.3333, 0.1716], ["N", 0.3333, 0.6667, 0.1716], ["N", 0.3333, 0.1667, 0.1716], ["N", 0.5, 0.5, 0.1716], ["N", 0.6667, 0.8333, 0.1716], ["N", 0.5, 0.0, 0.1716], ["N", 0.6667, 0.3333, 0.1716], ["N", 0.8333, 0.6667, 0.1716], ["N", 0.8333, 0.1667, 0.1716], ["Ga", 0.0, 0.5, 0.2115], ["Ga", 0.1667, 0.8333, 0.2115], ["Ga", 0.0, 0.0, 0.2115], ["Ga", 0.1667, 0.3333, 0.2115], ["Ga", 0.3333, 0.6667, 0.2115], ["Ga", 0.3333, 0.1667, 0.2115], ["Ga", 0.5, 0.5, 0.2115], ["Ga", 0.6667, 0.8333, 0.2115], ["Ga", 0.5, 0.0, 0.2115], ["Ga", 0.6667, 0.3333, 0.2115], ["Ga", 0.8333, 0.6667, 0.2115], ["Ga", 0.8333, 0.1667, 0.2115], ["N", 0.1667, 0.6667, 0.2245], ["N", 0.3333, 1.0, 0.2245], ["N", 0.1667, 0.1667, 0.2245], ["N", 0.3333, 0.5, 0.2245], ["N", 0.5, 0.8333, 0.2245], ["N", 0.5, 0.3333, 0.2245], ["N", 0.6667, 0.6667, 0.2245], ["N", 0.8333, 1.0, 0.2245], ["N", 0.6667, 0.1667, 0.2245], ["N", 0.8333, 0.5, 0.2245], ["N", 0.0, 0.8333, 0.2245], ["N", 1.0, 0.3333, 0.2245], ["H", 0.3333, 1.0, 0.2453], ["H", 0.1667, 0.1667, 0.2453], ["H", 0.3333, 0.5, 0.2453], ["H", 0.5, 0.8333, 0.2453], ["H", 0.6667, 0.6667, 0.2453], ["H", 0.6667, 0.1667, 0.2453], ["H", 0.8333, 0.5, 0.2453], ["H", 0.0, 0.8333, 0.2453], ["H", 1.0, 0.3333, 0.2453], ["Zn", 0.9625, 0.1616, 0.9498], ["Si", 0.0448, 0.398, 0.6664], ["O", 0.8518, 0.1243, 0.7813], ["Zn", 0.6395, 0.4962, 0.6826], ["O", 0.0547, 0.7942, 0.6461], ["O", 0.6922, 0.829, 0.7007], ["Si", 0.7588, 0.4148, 0.7288], ["Si", 0.3571, 0.1133, 0.7197], ["O", 0.8728, 0.3085, 0.8259], ["O", 0.7281, 0.5512, 0.9139], ["O", 0.8656, 0.2806, 0.9128], ["O", 0.4046, 0.1814, 0.75], ["O", 0.9241, 0.4697, 0.731], ["Zn", 0.1232, 0.7765, 0.8216], ["Si", 0.1592, 0.0025, 0.9528], ["O", 0.8375, 0.6614, 0.9619], ["Si", 0.5124, 0.3322, 0.618], ["Zn", 0.7249, 0.1617, 0.8], ["O", 0.7164, 0.3323, 0.8764], ["O", 0.1257, 0.48, 0.847], ["O", 0.1913, 0.0142, 0.7175], ["Si", 0.3719, 0.3309, 0.8794], ["Si", 0.3662, 0.1988, 0.6653], ["O", 0.8546, 0.0825, 0.6788], ["O", 0.0209, 0.0024, 0.9651], ["O", 0.0985, 0.1364, 0.7728], ["O", 0.3456, 0.2207, 0.8195], ["O", 0.5158, 0.4143, 0.8625], ["O", 0.6411, 0.2784, 0.9644], ["O", 0.7028, 0.0486, 0.7215], ["O", 0.1386, 0.5544, 0.6571], ["O", 0.6112, 0.1381, 0.9187], ["O", 0.5161, 0.4751, 0.6072], ["O", 0.8154, 0.6453, 0.6076], ["Si", 0.2188, 0.5078, 0.8748], ["O", 0.7347, 0.5032, 0.82], ["Si", 0.7872, 0.1542, 0.6597], ["O", 0.7074, 0.5154, 0.7174], ["O", 0.9988, 0.8375, 0.7503], ["O", 0.0873, 0.0509, 0.8282], ["Si", 0.539, 0.2728, 0.771], ["O", 0.5826, 0.839, 0.8668], ["Si", 0.1361, 0.222, 0.6293], ["O", 0.7655, 0.0876, 0.6287], ["Zn", 0.8321, 0.4935, 0.6285], ["O", 0.7908, 0.1503, 0.9631], ["O", 0.9667, 0.8062, 0.6961], ["Zn", 0.5559, 0.5201, 0.9292], ["Si", 0.6153, 0.111, 0.7053], ["O", 0.3391, 0.7264, 0.9629], ["O", 0.823, 0.5794, 0.6621], ["O", 0.6892, 0.2757, 0.7097], ["O", 0.5169, 0.9545, 0.6086], ["O", 0.169, 0.8688, 0.9648], ["Si", 0.6754, 0.9825, 0.8508], ["O", 0.3941, 0.2389, 0.6974], ["O", 0.2686, 0.9635, 0.8371], ["Si", 0.8016, 0.9947, 0.7073], ["Si", 0.4899, 0.7445, 0.8916], ["Si", 0.7245, 0.2172, 0.8938], ["O", 0.002, 0.6588, 0.9215], ["O", 0.9708, 0.635, 0.843], ["Si", 0.9968, 0.9685, 0.907], ["O", 0.1395, 0.3033, 0.9627], ["O", 0.9895, 0.9711, 0.8746], ["Zn", 0.9752, 0.4705, 0.923], ["Si", 0.0216, 0.9127, 0.7219], ["O", 0.5101, 0.3319, 0.6512], ["Si", 0.6655, 0.7751, 0.6699], ["Si", 0.4946, 0.8361, 0.9505], ["Zn", 0.6693, 0.6552, 0.6255], ["O", 0.4621, 0.4742, 0.9627], ["O", 0.9826, 0.4986, 0.6079], ["O", 0.2989, 0.1432, 0.9634], ["Si", 0.9219, 0.75, 0.6654], ["O", 0.2188, 0.3461, 0.6072], ["Zn", 0.826, 0.4312, 0.8459], ["O", 0.6591, 0.3407, 0.6083], ["Si", 0.2474, 0.0969, 0.8398], ["Zn", 0.1152, 0.658, 0.6307], ["Zn", 0.6666, 0.5916, 0.8778], ["Zn", 0.9982, 0.9298, 0.782], ["Si", 0.0131, 0.2238, 0.7755], ["O", 0.0637, 0.3881, 0.699], ["O", 0.395, 0.3395, 0.912], ["O", 0.0164, 0.2123, 0.8539], ["O", 0.4894, 0.8366, 0.918], ["Zn", 0.2873, 0.2483, 0.7838], ["O", 0.1466, 0.9995, 0.9202], ["O", 0.6324, 0.0989, 0.6725], ["O", 0.0482, 0.3297, 0.7504], ["O", 0.9442, 0.7836, 0.8073], ["O", 0.332, 0.6694, 0.8792], ["Zn", 0.2229, 0.7104, 0.7642], ["O", 0.2361, 0.2002, 0.6507], ["O", 0.0612, 0.2796, 0.6493], ["Si", 0.9684, 0.0436, 0.8481], ["O", 0.1198, 0.4528, 0.9013], ["O", 0.0962, 0.3231, 0.803], ["Zn", 0.1517, 0.699, 0.9483], ["O", 0.2826, 0.4062, 0.8713], ["O", 0.6943, 0.3556, 0.7589], ["O", 0.6169, 0.8162, 0.9632], ["O", 0.2772, 0.1669, 0.87], ["O", 0.5754, 0.6099, 0.6635], ["O", 0.3601, 0.0549, 0.6605], ["O", 0.2642, 0.8136, 0.7942], ["O", 0.7757, 0.7157, 0.8512], ["Zn", 0.2409, 0.9364, 0.6356], ["O", 0.4521, 0.0392, 0.7145], ["Zn", 0.0045, 0.2532, 0.8929], ["Si", 0.6296, 0.9298, 0.6244], ["O", 0.8819, 0.8196, 0.9186], ["O", 0.5217, 0.9947, 0.9627], ["Si", 0.8486, 0.6649, 0.8296], ["O", 0.9745, 0.0984, 0.9152], ["O", 0.039, 0.0786, 0.6112], ["O", 0.664, 0.8239, 0.6063], ["O", 0.5419, 0.6403, 0.901], ["O", 0.4891, 0.3786, 0.7829], ["O", 0.9373, 0.0034, 0.7215], ["Si", 0.0593, 0.4486, 0.7291], ["Si", 0.8641, 0.6713, 0.9295], ["Si", 0.6506, 0.1533, 0.9504], ["O", 0.5479, 0.1631, 0.7922], ["O", 0.8721, 0.3246, 0.6599], ["O", 0.3837, 0.1898, 0.6059], ["O", 0.2244, 0.8169, 0.6062], ["O", 0.1945, 0.5961, 0.7368], ["O", 0.8116, 0.9812, 0.8377], ["Si", 0.0269, 0.3338, 0.8311], ["O", 0.8184, 0.8144, 0.6556], ["O", 0.7326, 0.1001, 0.8749], ["Zn", 0.5352, 0.3947, 0.8232], ["Zn", 0.2994, 0.3144, 0.9453], ["Zn", 0.418, 0.9826, 0.811], ["O", 0.5953, 0.0091, 0.8265], ["O", 0.0345, 0.5122, 0.9622], ["O", 0.5915, 0.8489, 0.6532]]}, "definitions": "The barrier for holes is the channel's valence edge less the insulator's, and that for electrons is the insulator's conduction edge less the channel's. By our own rule, the glass's valence edge passes over one filled level for every 20 anions, which in oxides usually puts it 0.2 to 0.7 eV under the highest, and with nitrogen can put it further. Its conduction edge passes over up to as many empty levels that are spread over fewer than ten atoms.", "run_times": ["r²SCAN and HSE06 on the channel's crystal (4 atoms): 11 s on 16 vCPUs (Intel Xeon).", "melt, quench and vibrations of the glass with PET-MAD, 6 runs (122 atoms): 2,697 to 2,878 s each on 4 vCPUs (AMD EPYC).", "r²SCAN relaxation of the glass in the DFT code, 6 runs (122 atoms): 126 to 571 s each on 16 vCPUs (AMD EPYC).", "levels of the glass in the DFT code, once with HSE06 and twice with dielectric-dependent PBE0, 6 runs (122 atoms): 327 to 567 s each on 16 vCPUs (AMD EPYC, Intel Xeon).", "melt and quench of the insulator on the channel with PET-MAD, 10 runs (307 atoms): 1,372 to 2,188 s each on 16 vCPUs (AMD EPYC, Intel Xeon).", "r²SCAN relaxation of the stack in the DFT code, 10 runs (397 atoms): 341 to 829 s each on 16 vCPUs (AMD EPYC, Intel Xeon)."]}